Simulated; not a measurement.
{"formula": "Ba2Zn2P3", "space_group": "C2/m", "property": "relaxed structure and formation energy", "method": {"name": "r²SCAN+rVV10", "program": "dft", "known_error": "On compounds with a large volume per atom in our tests, it missed measured formation enthalpies by 0.06 eV per atom and volumes by 1.7% on average. Its competing phases and elements may have used any of our builds. Put on one zero, their energies agreed within 0.13 meV per atom in nine of ten, but about one magnetic run in fifty ended in another state."}, "notes": ["A learned potential took the relaxation's first steps, and DFT finished it. No distortion of lower symmetry was looked for, except any that an order of spins or orbitals brings, so the crystal may be unstable against one.", "The hull is built from a list of measured and predicted phases of these elements, in the same method. Most of those were relaxed by a learned potential and then loosely by DFT, which in a few left the potential's cell as it was.", "A label such as Ba1 counts that element's sites, in the structure's order.", "The formation energy is relative to bcc Ba, hcp Zn and black P (measured enthalpies usually start from red P or else from white P, which lies higher).", "Our list of phases has no other structure of this formula, so none was compared."], "caution": "Some of these results are doubtful; see the notes after them.", "values": {"formation_energy_eV_per_atom": -0.942, "energy_above_hull_meV_per_atom": 29, "cohesive_energy_eV_per_atom": 3.58, "band_gap_eV": 0.22, "gap_is_direct": false, "least_direct_gap_eV": 0.26, "density_g_per_cm3": 4.89, "volume_Å3_per_atom": 24.19, "magnetic_order": "none", "dimensions_of_bonding": 3, "is_polar": false, "nearest_neighbours_Å": {"P–P": 2.25, "Zn–P": 2.42, "Ba–P": 3.12}, "neighbours": {"Ba1": "7 P at 3.22 to 3.45 Å and 3 Zn (2 at 3.38 and 1 at 3.49 Å) [1 more P at 3.90 Å]", "Ba2": "6 P at 3.12 to 3.24 Å [BaP₆ octahedron, angles 81 to 98°]", "Zn1": "4 P (1 at 2.44, 2 at 2.48 and 1 at 2.59 Å) and 1 Zn at 2.81 Å [ZnP₄ tetrahedron, angles 99 to 117°]", "Zn2": "4 P (1 at 2.42, 2 at 2.47 and 1 at 2.73 Å) [ZnP₄ tetrahedron, uneven bonds, angles 104 to 118°]", "P1": "4 Zn (1 at 2.44, 2 at 2.47 and 1 at 2.59 Å) and 3 Ba (1 at 3.17 and 2 at 3.24 Å)", "P2": "3 Zn (1 at 2.42 and 2 at 2.48 Å) and 4 Ba (1 at 3.12, 2 at 3.22 and 1 at 3.45 Å)", "P3": "1 P at 2.25 Å, 1 Zn at 2.73 Å (P–P–Zn 124°) and 6 Ba (2 at 3.22, 2 at 3.27 and 2 at 3.29 Å)"}, "shortest_distances_of_other_pairs_Å": {"Ba–Ba": 3.76}, "lowest_mixture_of_other_formulas": [{"formula": "BaZn2P2", "space_group": "Pnma", "share_of_atoms": 0.595, "formation_energy_eV_per_atom": -0.853, "structure_is_by_analogy": true}, {"formula": "Ba2ZnP2", "space_group": "Ibam", "share_of_atoms": 0.238, "formation_energy_eV_per_atom": -1.114, "structure_is_by_analogy": true}, {"formula": "Ba3P4", "space_group": "Fdd2", "share_of_atoms": 0.167, "formation_energy_eV_per_atom": -1.186, "structure_is_from": "the Materials Project"}], "energy_above_that_mixture_meV_per_atom": 29}, "structure": {"cell": {"a": 16.617, "b": 4.233, "c": 11.965, "beta": 126.43}, "sites": [["Ba", "4i", 0.1103, 0, 0.4504], ["Ba", "4i", 0.2297, 0, 0.8331], ["Zn", "4i", 0.0845, 0, 0.1393], ["Zn", "4i", 0.464, 0, 0.1814], ["P", "4i", 0.1006, 0, 0.949], ["P", "4i", 0.361, 0, 0.7257], ["P", "4i", 0.4372, 0, 0.3856]], "relaxed_in": "r²SCAN+rVV10", "before_relaxation": {"source": "a calculated one, made by putting other elements into a structure from the Materials Project or the Crystallography Open Database and relaxing it with the learned potential PET-OMat", "space_group": "C2/m", "cell": {"a": 16.8, "b": 4.281, "c": 12.235, "beta": 126.85}, "sites": [["Ba", "4i", 0.1076, 0, 0.4468], ["Ba", "4i", 0.2278, 0, 0.8322], ["Zn", "4i", 0.0864, 0, 0.1407], ["Zn", "4i", 0.4652, 0, 0.1751], ["P", "4i", 0.1008, 0, 0.9507], ["P", "4i", 0.3582, 0, 0.7246], ["P", "4i", 0.4372, 0, 0.3873]]}}, "notes_on_the_results": {"notes": ["With a gap as narrow as this crystal's, r²SCAN+rVV10 can put the wrong valley lowest, as it does in Ge.", "Through its 7 P, Ba1 shares faces with 4 Ba, edges with 5 Ba and 3 Zn, and corners with 6 Ba and 7 Zn. Through its 6 P, Ba2 shares a face with 1 Ba, edges with 5 Ba and 5 Zn, and corners with 6 Ba (Ba–P–Ba 121 to 146°) and 7 Zn. Through its 4 P, Zn1 shares edges with 3 Ba and 3 Zn, and corners with 8 Ba and 4 Zn (Zn–P–Zn 110 to 117°). Through its 4 P, Zn2 shares edges with 5 Ba and 2 Zn, and corners with 6 Ba and 4 Zn (Zn–P–Zn 110 to 118°).", "The relaxed crystal is itself among the listed phases, one from Alexandria.", "No moments survive from a start with parallel spins.", "The band gap is indirect, from a point near k = (0.5, 0, 0.2) to a point near k = (0.78, 0, −0.1). At their nearest, the two edges' k-points lie 0.16 Å⁻¹ apart. The least direct gap lies at a point near k = (0.87, 0, 0). Here k is in the reciprocal axes of the conventional cell.", "In r²SCAN+rVV10, a gap as narrow as this crystal's is often half the real one, or less."]}, "run_times": {"relaxation_and_ground_state": ["The learned potential PET-MAD, first guess at the structure, which DFT may not use (14 atoms): 13 s on 4 vCPUs (AMD EPYC).", "r²SCAN+rVV10 single point, 2 runs (14 atoms): 9 s (40 k-points, light settings) and 16 s (36 k-points, spin-polarised) on 4 vCPUs (AMD EPYC).", "r²SCAN+rVV10 single point, 3 runs (14 atoms): from 4 s (40 k-points, spin-polarised, light settings) to 10 s (160 k-points) on 16 vCPUs (AMD EPYC), summing to 22 s.", "r²SCAN+rVV10 relaxation (14 atoms, 81 k-points, 6 steps): 14 s on 16 vCPUs (AMD EPYC).", "r²SCAN+rVV10 single point with band energies, 3 runs (14 atoms, 81 k-points): from 8 s (bands at 22 k-points) to 14 s (bands at 138 k-points) on 16 vCPUs (AMD EPYC), summing to 32 s.", "Together these used 21 vCPU-minutes."]}}